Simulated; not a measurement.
{"formula": "Sc5As2Se2", "space_group": "Cmce", "property": "electric field gradients and quadrupole couplings", "method": {"name": "r²SCAN", "program": "dft", "known_error": "In our tests on 74 crystals, none a known magnet or with a U, 83 quadrupole couplings lay typically 10% from the measured ones, but small ones can be far off, and in four salts with nearly degenerate d orbitals Fe's Mössbauer splittings were mostly 1.6 to 3 times too large."}, "notes": ["The gradients are for atoms at rest. Vzz is the tensor's principal value of largest size. A coupling is the size of eQVzz/h, for the isotope's tabulated quadrupole moment Q (Stone, IAEA, INDC(NDS)-0833, 2021). A site's number counts its element's sites in the structure's order.", "The gradients are those of the magnetic state, whose order, uneven filling of the orbitals or slight distortion can give a site a gradient or an asymmetry that the structure's symmetry forbids. Where it makes a site's atoms differ, the largest is given. An NQR line leaves out the hyperfine field of that order, which would split it."], "caution": "Some of these results are doubtful; see the notes after them.", "structure": {"cell": {"a": 13.522, "b": 7.227, "c": 7.246}, "sites": [["Sc", "4a", 0, 0, 0], ["Sc", "16g", 0.1325, 0.1553, 0.3452], ["As", "8f", 0, 0.1481, 0.6461], ["Se", "8d", 0.2002, 0, 0]], "relaxed_in": "r²SCAN", "starting_structure": "a calculated one from the Alexandria database"}, "values": {"sites": {"Sc1": {"Vzz_1e21_V_per_m2": 1.28, "asymmetry": 0.33, "isotope": "45Sc", "quadrupole_coupling_size_MHz": 6.78, "highest_NQR_line_MHz": 1.44}, "Sc2": {"Vzz_1e21_V_per_m2": -1.9, "asymmetry": 0.76, "isotope": "45Sc", "quadrupole_coupling_size_MHz": 10.1, "highest_NQR_line_MHz": 2.03}, "As": {"Vzz_1e21_V_per_m2": -1.63, "asymmetry": 0.0, "Vzz_axis": "at 89° to its shortest bond (to Sc)", "isotope": "75As", "quadrupole_coupling_size_MHz": 12.2, "highest_NQR_line_MHz": 6.12}, "Se": {"Vzz_1e21_V_per_m2": 2.0, "asymmetry": 0.48}}}, "ground_state": {"method": "r²SCAN", "program": "dft", "energy_above_hull_meV_per_atom": 132, "magnetic_order": "antiferromagnetic"}, "notes_on_the_results": {"notes": ["Among the atoms of As, Vzz lies along 2 different directions.", "By Löwdin's projections, As's p orbital along the axis of Vzz holds 1.38 electrons, and the two across it 1.35 each on average. These counts move charge from anions to cations, so they compare only between sites with like neighbours, and to about 0.03 electron. In our tests an imbalance of under 0.2 electron followed the gradient poorly.", "At Sc1, Sc2 and Se, a coarser mesh of k-points may change the gradient by up to a quarter, or by 0.04 × 10²¹ V/m² where it is small.", "The remaining notes are on the crystal's structure and ground state.", "DFT often gives a metal weak moments that the real one lacks, so this one's may not be real."]}, "run_times": {"this_property": ["r²SCAN single point with electric field gradients, 2 runs (36 atoms, spin-polarised): 97 s (150 k-points) and 1.7 min (72 k-points) on 16 vCPUs (AMD EPYC).", "r²SCAN single point (36 atoms, 150 k-points, spin-polarised): 3.0 min on 16 vCPUs (AMD EPYC).", "Together these used 1.7 vCPU-hours."]}}